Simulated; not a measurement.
{"title": "Si in place of C, by its depth in diamond(001)-2×1", "sort": "surface segregation", "process": "epitaxy on diamond from the vapour, or its doping, pretreatment or contamination", "equation": "Si (deep) + C (shallow) → Si (shallow) + C (deep)", "surface": "diamond(001)-2×1: rows of dimers, eight to a cell. It is clean.", "series": [{"series": "surface segregation, as the crystal changes (dopant: Si; face: (001)-2×1; cover: none)", "what_changes": "the crystal", "here": "diamond"}, {"series": "surface segregation, as the dopant changes (crystal: diamond; face: (001)-2×1; cover: none)", "what_changes": "the dopant", "here": "Si"}, {"series": "surface segregation, as the cover changes (dopant: Si; crystal: diamond; face: (001)-2×1)", "what_changes": "the cover", "here": "none"}], "method": {"slab": "The slab has 14 atomic layers, and was built at the bulk's r²SCAN+rVV10 lattice constants. Its lowest two layers are held, as is the underside's ending of H on dimers. The top's reconstruction and cover were chosen, and weren't tested against others. The dopant was relaxed from the lattice's sites. No other form, such as an interstitial, was searched for. For this record DFT relaxed all but the 48 held atoms of the slab's 240 (SiC₂₂₃H₁₆), in a periodic cell of 10.06 by 10.06 Å at 90° (1.01 nm²) that is 25 Å high.", "dft": "Plane-wave PAW DFT in our DFT code, with a cutoff of 510 eV (around which the plane waves fade out), a 2×2 mesh of k-points shifted from Γ by 0.5 and 0.5 of a step, Gaussian smearing of 0.02 eV and a dipole correction. Structures were converged on r²SCAN+rVV10's own forces, to 0.03 eV/Å unless a doubt says otherwise, by our optimiser, in which a learned potential only chooses the next point. Each energy is then a single point with a search for lower electronic states, magnetic ones included. The values in HSE06-D3(BJ), rev-vdW-DF2, RPBE and ωB97M-V are such single points on r²SCAN+rVV10's structures, and not those methods' own minima or saddles. RPBE has no dispersion term, so can put a state that dispersion binds, as it does a large adsorbed molecule, far too high.", "search": "Each slab was relaxed by DFT from the built lattice, with no search for rebuilt forms, so a lower form may exist."}, "known_errors": ["This sort of step missed our check against measurements. Against 6 measured segregation enthalpies on Si(001) and Ge(001), r²SCAN+rVV10 was off by 0.29 eV on average (53% of their mean size), and too low in 4. On the same structures the error was 0.30 eV (53%) in HSE06-D3(BJ), 0.26 eV (47%) in rev-vdW-DF2, 0.28 eV (51%) in RPBE. Of 9 differences over 0.3 eV between those cases, r²SCAN+rVV10 had the right sign in 8, and was off by 0.39 eV (72%) on average. The references are all one laboratory's, from growth that may not have reached equilibrium, and no compound was checked.", "On our structures, mostly of non-metals, VASP's single points repeated 133 of r²SCAN+rVV10's barriers to 0.008 eV on average (1% of their mean size), and 159 reaction energies to 0.012 eV (1%). A finer k-mesh moved such values by under 0.01 eV on average (under 1%), and by 0.17 eV at most.", "Segregation energies can depend more on the k-mesh than that average, where the dopant gives a carrier. A dopant can also give its carrier to the surface's own states, and its energy then needn't have levelled off by the deep reference's layer.", "Energies are electronic ones, extrapolated to no smearing, with no zero-point, thermal or entropy terms and no spin–orbit coupling. They hold for this slab and coverage, and the slab's size wasn't varied for this case."], "doubts": ["Some of these results are doubtful; see the notes after them."], "values": [{"quantity": "segregation energy to the top atomic layer", "definition": "The neutral slab's energy with the Si atom there, less that with it in the ninth atomic layer, so it's negative where the shallower site is favoured. There is one Si atom to 101 Å² of the face, so neither state is the dilute bulk's.", "eV": {"r²SCAN+rVV10": -3.37, "HSE06-D3(BJ)": -3.03, "rev-vdW-DF2": -3.45, "RPBE": -3.45}, "agreement": "The slab's 3 methods with dispersion agree on the sign, and span 0.42 eV, or 12% of r²SCAN+rVV10's value. RPBE, without dispersion, has the same sign as r²SCAN+rVV10."}, {"quantity": "segregation energy to the second atomic layer", "definition": "As for the value before, at this site.", "eV": {"r²SCAN+rVV10": -2.49, "HSE06-D3(BJ)": -2.32, "rev-vdW-DF2": -2.43, "RPBE": -2.4, "ωB97M-V": -2.46}, "agreement": "The slab's 4 methods with dispersion agree on the sign, and span 0.17 eV, or 7% of r²SCAN+rVV10's value. RPBE, without dispersion, has the same sign as r²SCAN+rVV10."}, {"quantity": "segregation energy to the third atomic layer (between the dimer rows)", "definition": "As for the value before, at this site.", "eV": {"r²SCAN+rVV10": -2.11, "HSE06-D3(BJ)": -2.04, "rev-vdW-DF2": -2.03, "RPBE": -1.99, "ωB97M-V": -2.15}, "agreement": "The slab's 4 methods with dispersion agree on the sign, and span 0.12 eV, or 6% of r²SCAN+rVV10's value. RPBE, without dispersion, has the same sign as r²SCAN+rVV10."}, {"quantity": "segregation energy to the third atomic layer (under a dimer row)", "definition": "As for the value before, at this site.", "eV": {"r²SCAN+rVV10": -1.59, "HSE06-D3(BJ)": -1.39, "rev-vdW-DF2": -1.28, "RPBE": -1.46}, "agreement": "The slab's 3 methods with dispersion agree on the sign, and span 0.31 eV, or 19% of r²SCAN+rVV10's value. RPBE, without dispersion, has the same sign as r²SCAN+rVV10."}, {"quantity": "segregation energy to the fourth atomic layer (between the dimer rows)", "definition": "As for the value before, at this site.", "eV": {"r²SCAN+rVV10": -1.43, "HSE06-D3(BJ)": -1.46, "rev-vdW-DF2": -1.44, "RPBE": -1.45, "ωB97M-V": -1.53}, "agreement": "The slab's 4 methods with dispersion agree on the sign, and span 0.10 eV, or 7% of r²SCAN+rVV10's value. RPBE, without dispersion, has the same sign as r²SCAN+rVV10."}, {"quantity": "segregation energy to the fourth atomic layer (under a dimer row)", "definition": "As for the value before, at this site.", "eV": {"r²SCAN+rVV10": 1.15, "HSE06-D3(BJ)": 1.28, "rev-vdW-DF2": 1.44, "RPBE": 1.37, "ωB97M-V": 1.48}, "agreement": "The slab's 4 methods with dispersion agree on the sign, and span 0.33 eV, or 29% of r²SCAN+rVV10's value. RPBE, without dispersion, has the same sign as r²SCAN+rVV10."}, {"quantity": "segregation energy to the sixth atomic layer", "definition": "As for the value before, at this site.", "eV": {"r²SCAN+rVV10": -0.06, "HSE06-D3(BJ)": -0.07, "rev-vdW-DF2": -0.07, "RPBE": -0.07, "ωB97M-V": -0.07}, "agreement": "The slab's 4 methods with dispersion agree on the sign, and span 0.01 eV. RPBE, without dispersion, has the same sign as r²SCAN+rVV10."}], "notes": ["rev-vdW-DF2's values are less sure, since the program warned of the state “Si in the third atomic layer (under a dimer row)” and the state “Si in the fourth atomic layer (under a dimer row)” (changed order, unconfirmed state).", "In rev-vdW-DF2 the atoms' moments differ much from r²SCAN+rVV10's in the state “Si in the top atomic layer”, the state “Si in the second atomic layer”, the state “Si in the third atomic layer (between the dimer rows)”, the state “Si in the third atomic layer (under a dimer row)”, the state “Si in the fourth atomic layer (between the dimer rows)”, the state “Si in the fourth atomic layer (under a dimer row)”, the state “Si in the sixth atomic layer” and the state “Si in the ninth atomic layer”.", "RPBE's values are less sure, since the program warned of the state “Si in the third atomic layer (under a dimer row)” and the state “Si in the fourth atomic layer (under a dimer row)” (changed order, unconfirmed state).", "In RPBE the atoms' moments differ much from r²SCAN+rVV10's in the state “Si in the top atomic layer”, the state “Si in the second atomic layer”, the state “Si in the third atomic layer (between the dimer rows)”, the state “Si in the third atomic layer (under a dimer row)”, the state “Si in the fourth atomic layer (between the dimer rows)”, the state “Si in the fourth atomic layer (under a dimer row)”, the state “Si in the sixth atomic layer” and the state “Si in the ninth atomic layer”.", "In ωB97M-V the atoms' moments differ much from r²SCAN+rVV10's in the state “Si in the second atomic layer”, the state “Si in the third atomic layer (between the dimer rows)”, the state “Si in the fourth atomic layer (between the dimer rows)”, the state “Si in the fourth atomic layer (under a dimer row)”, the state “Si in the sixth atomic layer” and the state “Si in the ninth atomic layer”."], "states": {"about": "All of these are r²SCAN+rVV10's, unless a key names another method. An atom's number is its place in the cell, and a bonded neighbour is any atom within about 1.3 times the sum of the covalent radii, which at a saddle can be a mere contact. Atoms' moments are Hirshfeld's. A slab's gap and edges are those of the whole thin slab at its k-points, surface states and underside included, so they aren't the material's own. Those points omit Γ, so they can overstate even the slab's gap, and serve only to compare states. The dipole is the whole cell's, and is positive where its positive end is on top.", "each": [{"state": "Si in the top atomic layer", "formula": "SiC₂₂₃H₁₆", "forms_relaxed_by_dft": 1, "bonded_neighbours_Å": {"Si6": "C7 1.90, C22 1.92, C26 1.92"}, "bader_charges_e": {"Si6": 1.65}, "moments_muB": {"cell": 0.0, "C15": 0.33, "C14": -0.32, "C4": 0.28, "C16": -0.28}, "gap_eV": {"r²SCAN+rVV10": 0.82, "HSE06-D3(BJ)": 1.63}, "band_edges_from_the_vacuum_eV": {"r²SCAN+rVV10": {"highest_filled": -5.86, "lowest_empty": -5.05}, "HSE06-D3(BJ)": {"highest_filled": -6.26, "lowest_empty": -4.64}}, "dipole_e_Å": -1.45, "positions_Å": "Si6 4.08 3.77 19.03; C7 5.85 3.77 18.33; C22 3.82 2.46 17.65; C26 3.82 5.09 17.65"}, {"state": "Si in the second atomic layer", "formula": "SiC₂₂₃H₁₆", "forms_relaxed_by_dft": 1, "bonded_neighbours_Å": {"Si22": "C2 1.74, C6 1.74, C38 1.81, C39 1.87"}, "bader_charges_e": {"Si22": 2.98}, "moments_muB": {"cell": 0.0, "C16": -0.28, "C15": 0.28, "C14": -0.28, "C13": 0.28}, "gap_eV": {"r²SCAN+rVV10": 1.84, "HSE06-D3(BJ)": 2.61}, "band_edges_from_the_vacuum_eV": {"r²SCAN+rVV10": {"highest_filled": -5.99, "lowest_empty": -4.16}, "HSE06-D3(BJ)": {"highest_filled": -6.39, "lowest_empty": -3.78}}, "dipole_e_Å": -1.33, "positions_Å": "C2 4.43 1.05 18.61; C6 4.43 3.98 18.61; Si22 3.76 2.52 17.96; C38 2.36 2.52 16.81; C39 5.05 2.52 16.61"}, {"state": "Si in the third atomic layer (between the dimer rows)", "formula": "SiC₂₂₃H₁₆", "forms_relaxed_by_dft": 1, "bonded_neighbours_Å": {"Si38": "C21 1.75, C22 1.75, C54 1.78, C50 1.78"}, "bader_charges_e": {"Si38": 3.04}, "moments_muB": {"cell": 0.0, "C16": -0.29, "C15": 0.29, "C14": -0.29, "C13": 0.29}, "gap_eV": {"r²SCAN+rVV10": 1.95, "HSE06-D3(BJ)": 2.65}, "band_edges_from_the_vacuum_eV": {"r²SCAN+rVV10": {"highest_filled": -6.0, "lowest_empty": -4.04}, "HSE06-D3(BJ)": {"highest_filled": -6.41, "lowest_empty": -3.75}}, "dipole_e_Å": -1.31, "positions_Å": "C21 1.00 2.52 17.86; C22 4.03 2.52 17.86; Si38 2.52 2.52 16.99; C50 2.52 1.15 15.84; C54 2.52 3.88 15.84"}, {"state": "Si in the third atomic layer (under a dimer row)", "formula": "SiC₂₂₃H₁₆", "forms_relaxed_by_dft": 1, "bonded_neighbours_Å": {"Si39": "8 C at 1.76 to 2.13"}, "bader_charges_e": {"Si39": 3.05}, "moments_muB": {"cell": 0.0, "C2": -0.32, "C3": 0.32, "C7": -0.32, "C6": 0.32}, "gap_eV": {"r²SCAN+rVV10": 0.92, "HSE06-D3(BJ)": 1.56}, "band_edges_from_the_vacuum_eV": {"r²SCAN+rVV10": {"highest_filled": -5.01, "lowest_empty": -4.09}, "HSE06-D3(BJ)": {"highest_filled": -5.32, "lowest_empty": -3.76}}, "dipole_e_Å": -1.38, "positions_Å": "C2 4.28 1.26 18.36; C3 5.78 1.26 18.36; C6 4.28 3.78 18.37; C7 5.78 3.78 18.37; C22 3.62 2.52 17.97; C23 6.45 2.52 17.97; Si39 5.03 2.52 16.82; C51 5.03 1.15 15.71; C55 5.03 3.88 15.71"}, {"state": "Si in the fourth atomic layer (between the dimer rows)", "formula": "SiC₂₂₃H₁₆", "forms_relaxed_by_dft": 1, "bonded_neighbours_Å": {"Si54": "C38 1.76, C42 1.76, C69 1.76, C70 1.76"}, "bader_charges_e": {"Si54": 3.03}, "moments_muB": {"cell": 0.0, "C13": -0.28, "C14": 0.28, "C15": -0.28, "C16": 0.28}, "gap_eV": {"r²SCAN+rVV10": 1.92, "HSE06-D3(BJ)": 2.62}, "band_edges_from_the_vacuum_eV": {"r²SCAN+rVV10": {"highest_filled": -6.03, "lowest_empty": -4.11}, "HSE06-D3(BJ)": {"highest_filled": -6.41, "lowest_empty": -3.79}}, "dipole_e_Å": -1.36, "positions_Å": "C38 2.52 2.38 17.03; C42 2.52 5.17 17.04; Si54 2.52 3.77 15.97; C69 1.16 3.77 14.85; C70 3.87 3.77 14.85"}, {"state": "Si in the fourth atomic layer (under a dimer row)", "formula": "SiC₂₂₃H₁₆", "forms_relaxed_by_dft": 1, "bonded_neighbours_Å": {"Si55": "C70 1.71, C71 1.71, C39 1.71, C43 1.71"}, "bader_charges_e": {"Si55": 3.08}, "moments_muB": {"cell": 0.0, "C2": -0.49, "C3": 0.49, "C11": 0.49, "C10": -0.49}, "gap_eV": {"r²SCAN+rVV10": 1.9, "HSE06-D3(BJ)": 2.65}, "band_edges_from_the_vacuum_eV": {"r²SCAN+rVV10": {"highest_filled": -5.93, "lowest_empty": -4.03}, "HSE06-D3(BJ)": {"highest_filled": -6.37, "lowest_empty": -3.71}}, "dipole_e_Å": -1.35, "positions_Å": "C39 5.03 2.34 16.71; C43 5.03 5.21 16.71; Si55 5.03 3.77 15.78; C70 3.60 3.77 14.85; C71 6.46 3.77 14.85"}, {"state": "Si in the sixth atomic layer", "formula": "SiC₂₂₃H₁₆", "forms_relaxed_by_dft": 1, "bonded_neighbours_Å": {"Si86": "C102 1.72, C70 1.72, C66 1.72, C103 1.73"}, "bader_charges_e": {"Si86": 3.07}, "moments_muB": {"cell": 0.0, "C14": -0.28, "C15": 0.28, "C11": -0.28, "C10": 0.28}, "gap_eV": {"r²SCAN+rVV10": 1.98, "HSE06-D3(BJ)": 2.67}, "band_edges_from_the_vacuum_eV": {"r²SCAN+rVV10": {"highest_filled": -6.0, "lowest_empty": -4.03}, "HSE06-D3(BJ)": {"highest_filled": -6.39, "lowest_empty": -3.72}}, "dipole_e_Å": -1.36, "positions_Å": "C66 3.74 1.11 15.06; C70 3.74 3.92 15.06; Si86 3.76 2.52 14.07; C102 2.37 2.52 13.05; C103 5.17 2.52 13.07"}, {"state": "Si in the ninth atomic layer", "formula": "SiC₂₂₃H₁₆", "forms_relaxed_by_dft": 1, "bonded_neighbours_Å": {"Si134": "C118 1.72, C150 1.72, C154 1.72, C119 1.73"}, "bader_charges_e": {"Si134": 3.07}, "moments_muB": {"cell": 0.0, "C13": 0.28, "C16": -0.28, "C1": -0.27, "C2": 0.27}, "gap_eV": {"r²SCAN+rVV10": 2.0, "HSE06-D3(BJ)": 2.69}, "band_edges_from_the_vacuum_eV": {"r²SCAN+rVV10": {"highest_filled": -6.02, "lowest_empty": -4.01}, "HSE06-D3(BJ)": {"highest_filled": -6.4, "lowest_empty": -3.72}}, "dipole_e_Å": -1.36, "positions_Å": "C118 2.37 3.77 12.39; C119 5.18 3.77 12.39; Si134 3.77 3.77 11.39; C150 3.75 2.37 10.39; C154 3.75 5.17 10.39"}]}, "notes_on_the_results": {"doubts": ["As DFT relaxed the state “Si in the top atomic layer”, Si6–C39 and Si6–C43 parted.", "The slab is bonded otherwise in the state “Si in the third atomic layer (under a dimer row)” than in “Si in the ninth atomic layer” (C2–Si39, C3–Si39, C6–Si39 and C7–Si39 formed), so the energy between them includes that rebuilding.", "The program warned of the electronic state or energy of the state “Si in the top atomic layer” (unconfirmed state).", "The program warned of the electronic state or energy of the state “Si in the third atomic layer (between the dimer rows)” (unconfirmed state).", "The program warned of the electronic state or energy of the state “Si in the third atomic layer (under a dimer row)” (unconfirmed state).", "The single point of the state “Si in the fourth atomic layer (under a dimer row)” has a force of 0.22 eV/Å, where the run that made its structure had 0.01.", "The program warned of the electronic state or energy of the state “Si in the fourth atomic layer (under a dimer row)” (changed order)."]}, "run_times": ["r²SCAN+rVV10 relaxation in our DFT code, with the learned potential PET-MAD choosing the steps, 16 runs (240 atoms): 106 to 1,451 s each on 16 vCPUs (AMD EPYC, Intel Xeon).", "r²SCAN+rVV10 single point in our DFT code, with a search for lower electronic states, 16 runs (240 atoms): 930 to 4,287 s each on 16 vCPUs (AMD EPYC, Intel Xeon, Intel Xeon 6975P-C).", "rev-vdW-DF2 single point in our DFT code, with a search for lower electronic states, 8 runs (240 atoms): 291 to 1,502 s each on 16 vCPUs (AMD EPYC, Intel Xeon).", "RPBE single point in our DFT code, with a search for lower electronic states, 8 runs (240 atoms): 238 to 1,149 s each on 16 vCPUs (AMD EPYC, AMD EPYC 9755, Intel Xeon, Intel Xeon 6975P-C, Intel Xeon Platinum 8488C).", "HSE06-D3(BJ) single point in our DFT code, with a search for lower electronic states, 8 runs (240 atoms): 790 to 2,613 s each on 32 vCPUs (AMD EPYC, Intel Xeon).", "ωB97M-V single point in our DFT code, with a search for lower electronic states, 6 runs (240 atoms): 1,643 to 6,122 s each on 32 vCPUs (AMD EPYC, Intel Xeon)."]}